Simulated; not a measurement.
{"formula": "Sr2Bi2O7", "space_group": "Imma", "property": "point defect", "of": {"defect": "interstitial Sr"}, "method": {"name": "r²SCAN supercell at one k-point, searched from several starting structures in PBEsol, relaxed in VASP, given its energies by single points in our DFT code, corrected for its size, and set against HSE06's band edges", "program": "VASP 6.6.1 for the supercells' structures, with our DFT code for their energies, our DFT code for the band edges and the permittivity, and pydefect 0.10.1 for the correction", "known_error": "This sort of defect wasn't checked systematically, but donors' levels deeper than 0.1 eV were 0.4 eV from measured ones on average, and anion vacancies' 0.6 eV; formation energies were 0.5 eV off for Schottky and Frenkel pairs, nearly all in halides, and a like calculation of neutral oxygen vacancies was 0.8 eV off. All those tests but the oxygen vacancies' had VASP's energies for the supercells, and not our DFT code's. The cells weren't relaxed again in our DFT code, which would usually change the energies only slightly."}, "notes": ["Charges from +2 to 0 were calculated, in a supercell of 88 atoms whose images lie 11.1 Å apart. There, at one mean-value k-point, away from Γ, VASP relaxed six defect structures with PBEsol, and then, with r²SCAN, the best at each charge that the defect held. A relaxation stops, often at its first step in the second functional, once it is predicted to gain under 4 meV more in the first or 8 meV in the second, and that gain is counted. One that runs out of steps may have up to 50 meV left. The size correction (after Kumagai and Oba) uses a static permittivity of 15 to 24 by axis.", "Only its likeliest places were calculated, so a lower one may have been missed. Only the nearest neighbours are listed, so longer bonds may be left out."], "caution": "Some of these results are doubtful; see the notes after them.", "structure": {"cell": {"a": 7.814, "b": 10.811, "c": 7.892}, "sites": [["Sr", "4a", 0, 0, 0], ["Sr", "4c", 0.25, 0.25, 0.25], ["Bi", "4b", 0, 0, 0.5], ["Bi", "4d", 0.25, 0.25, 0.75], ["O", "4e", 0, 0.25, 0.8526], ["O", "8h", 0, 0.0949, 0.2747], ["O", "16j", 0.2115, 0.1185, 0.5599]], "relaxed_in": "r²SCAN", "starting_structure": "a guess, made by putting other elements into another crystal's structure, and relaxing or resizing it with learned potentials"}, "values": {"host_band_gap_eV": 1.67, "stable_charges": [2, 1, 0], "further_charges_may_be_stable": true, "transition_levels": [{"charges": "+2/+1", "above_valence_band_eV": 1.62, "below_conduction_band_eV": 0.05, "kind": "shallow donor"}, {"charges": "+1/0", "above_valence_band_eV": 1.66, "below_conduction_band_eV": 0.01, "kind": "shallow donor"}], "formation_energy_with_fermi_level_at_valence_band_top_eV": {"+2": -0.31, "+1": 1.31, "0": 2.96}, "formation_energy_with_fermi_level_in_mid_gap_eV": 1.36, "growth_for_these_energies": {"chemical_potentials_from_elements_at_0_K_eV": {"Sr": -5.56}, "in_equilibrium_with": ["solid Sr₄Bi₂O₉ (structure by analogy)", "solid SrBiO₃ from the Materials Project"]}, "opposite_growth": {"chemical_potentials_from_elements_at_0_K_eV": {"Sr": -5.63}, "in_equilibrium_with": ["solid SrBiO₃ from the Materials Project", "solid SrBi₂O₄ from the Materials Project"], "adds_to_formation_energy_eV": 0.06}}, "ground_state": {"method": "r²SCAN", "program": "our DFT code", "energy_above_hull_meV_per_atom": 0, "magnetic_order": "none"}, "notes_on_the_results": {"notes": ["Aligned by the mean electrostatic potential, HSE06's valence-band top lies 0.79 eV below r²SCAN's, and its conduction-band bottom 0.14 eV above r²SCAN's, whose gap is 0.74 eV with the supercell's settings. These values leave out spin–orbit coupling, which widens the ground state's gap by 0.04 eV. Unless it is said below, a deep level stays put while those edges move, so its depth changes by that edge's shift.", "The formation energies and levels are from single points in our DFT code with r²SCAN, at the same k-point, on the structures that VASP relaxed: the perfect cell's and the defect's at a charge of +2. The elements' energies are our DFT code's too, as the chemical potentials are. The structures, the spins, the orbitals that decide which states count and the band masses are VASP's. So are r²SCAN's own gap and band edges above.", "The level (+2/+1) is shallow: no deeper state of its electron was found by a search that began in PBEsol, and a hydrogen-like model with a calculated band mass of 0.3 free-electron masses binds it by roughly 0.05 eV. The level (+1/0) is shallow: no deeper state of its electron was found by a search that began in PBEsol, and a hydrogen-like model with a calculated band mass of 0.3 free-electron masses binds it by roughly 0.013 eV.", "At a charge of +2, it has 6 O at 2.34 to 2.40 Å.", "By these energies the crystal can't form from O₂ at 1000 K and 1 bar (−1.10 eV for O), so the growth that needs the least of that gas is taken, whether or not it is the best. From its element at 0 K, whatever else that would form, it costs 5.56 eV less.", "No run was made at a negative charge, since the search stops where PBEsol shows no level of the defect's own for more electrons, so such a state isn't ruled out.", "With the Fermi level less than 0.16 eV above the valence-band top its energy is below zero, so it would form until it had pushed the Fermi level back.", "The remaining notes are on the crystal's structure and ground state.", "At its size, the gap in r²SCAN is typically 20 to 40% too narrow, by our tests, and can be under half the real one."]}, "run_times": {"this_property": ["Our DFT code, r²SCAN single point (22 atoms, 3×3×3 k-mesh): 12 s on 4 vCPUs (AMD EPYC).", "Our DFT code, HSE06 single point with band energies (22 atoms, 48 k-points, bands at 3 k-points): 16 min on 16 vCPUs (AMD EPYC).", "Our DFT code, r²SCAN single point with band energies (22 atoms, 4×4×4 k-mesh, bands at 4 k-points): 23 s on 4 vCPUs (AMD EPYC).", "Our DFT code, r²SCAN DFPT Γ-point phonons, permittivity and Born charges with their ground state (22 atoms, 4×4×4 k-mesh, further k-points of its own for the field's response): 2.1 min on 16 vCPUs (AMD EPYC).", "pydefect, finite-size charge corrections, 5 runs: 2 to 4 s each on 4 vCPUs (AMD EPYC), summing to 15 s.", "Our DFT code, r²SCAN single point, 2 runs (1 k-point): 46 s (89 atoms, charged cell) and 1.9 min (88 atoms) on 4 vCPUs (Intel Xeon).", "Its runs, timed or not, include those on the perfect crystal, and any on an element, but not those behind its hull of competing phases."]}}